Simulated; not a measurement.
{"formula": "Gd3CuSiS7", "space_group": "P6_3", "property": "dielectric response", "method": {"name": "r²SCAN finite displacements for the vibrations and the Born charges, by forces and Berry phases, and HSE06 perturbation theory for the electronic permittivity, at 0 K, in its magnetic order and averaged over that order's domains", "program": "dft", "known_error": "In our tests of this method on magnetic insulators in which HSE06 gave a value, most of them with a U, the electronic permittivity was typically 5% from the measured one (12 crystals, whose mean errors reached 10%), and the static one typically 7% (15, many measured at room temperature, whose mean errors reached 21%)."}, "notes": ["Perturbation theory here doesn't take r²SCAN with spin, so the electronic permittivity is HSE06's, on the same structure.", "The indices and the reflectance, at normal incidence, hold well below the gap and above the vibrations, and the polarisability is by Clausius and Mossotti's relation. A single permittivity is a mean over directions, and the single index and the reflectance follow from the mean electronic permittivity. The principal indices are listed lowest first, and the birefringence is their spread.", "Tensors have x along a and y in the plane of a and b, and a Born tensor is that of the atom at its site's listed position, with a row for each direction of the field. An element's sites are numbered in the structure's order.", "The listed frequencies are harmonic, at Γ and transverse, with each degenerate set given once. Stability away from Γ wasn't calculated.", "The static permittivity is for a cell that keeps its shape, so it leaves out any part from a piezoelectric strain.", "The remaining notes are on the crystal's structure and ground state.", "The gap in r²SCAN is typically 20 to 30% too narrow, by our tests.", "r²SCAN can choose the wrong magnetic order, or give one to a crystal that really has none."], "caution": "The crystal's structure or ground state is in some doubt; see the notes after the results.", "values": {"static_permittivity": 15.1, "electronic_permittivity": 6.5, "ionic_permittivity": 8.57, "refractive_index": 2.55, "principal_refractive_indices": [2.514, 2.568, 2.568], "birefringence": 0.053, "reflectance_below_the_gap": 0.191, "electronic_polarisability_Å3_per_formula_unit": 38.1, "static_permittivity_tensor": [[14.2, 0, 0], [0, 14.2, 0], [0, 0, 16.8]], "electronic_permittivity_tensor": [[6.59, 0, 0], [0, 6.59, 0], [0, 0, 6.32]], "born_charges_e": [{"site": "Gd", "mean": 4.06, "tensor": [[3.42, -0.21, -0.34], [-0.12, 4.96, -0.54], [-0.24, -0.11, 3.8]]}, {"site": "Cu", "mean": 0.26, "tensor": [[0.14, -0.02, 0], [0.02, 0.14, 0], [0, 0, 0.51]]}, {"site": "Si", "mean": 2.95, "tensor": [[2.74, 0.23, 0], [-0.23, 2.74, 0], [0, 0, 3.37]]}, {"site": "S1", "mean": -2.13, "tensor": [[-1.88, -0.04, 0], [0.04, -1.88, 0], [0, 0, -2.63]]}, {"site": "S2", "mean": -2.27, "tensor": [[-2.77, -0.18, -0.07], [-0.28, -1.51, 0.14], [0.04, 0.14, -2.55]]}, {"site": "S3", "mean": -2.14, "tensor": [[-2.57, 0.18, -0.01], [0.29, -2.2, 0.25], [-0.13, 0.17, -1.66]]}], "infrared_active_frequencies_cm-1": [50, 72, 76, 104, 130, 137, 139, 152, 170, 172, 194, 215, 229, 239, 255, 290, 301, 319, 333, 400, 500, 552], "permittivity_that_each_adds": [0.46, 0.51, 0.06, 0.16, 0.3, 2.36, 0.45, 0.05, 1.71, 0.23, 0.03, 0.03, 0.24, 0.02, 1.4, 0.09, 0.02, 0.03, 0.0, 0.0, 0.27, 0.13], "other_optical_frequencies_cm-1": [78, 86, 87, 89, 99, 107, 117, 126, 152, 171, 181, 209, 219, 226, 247, 263, 263, 290, 301, 307, 329, 398, 518, 558], "highest_polar_longitudinal_frequency_cm-1": 572}, "structure": {"cell": {"a": 9.976, "c": 5.72}, "sites": [["Gd", "6c", 0.1271, 0.3571, 0], ["Cu", "2a", 0, 0, 0.4634], ["Si", "2b", "1/3", "2/3", 0.5888], ["S", "2b", "1/3", "2/3", 0.2217], ["S", "6c", 0.0911, 0.2544, 0.4771], ["S", "6c", 0.1088, 0.5851, 0.7349]], "relaxed_in": "r²SCAN", "starting_structure": "a calculated one from the Materials Project"}, "ground_state": {"method": "r²SCAN", "program": "dft", "energy_above_hull_meV_per_atom": 0, "magnetic_order": "ferrimagnetic", "kind_of_order_is_decided_in_this_method": false}, "notes_on_the_results": {"notes": ["Of the 8.57 that the ions add to the mean permittivity, 2.36 comes from the vibration at 137 cm⁻¹ (kinetic energy 54% S, 28% Gd and 17% Si), 1.71 from that at 170 cm⁻¹ (66% S and 25% Gd) and 1.40 from that at 255 cm⁻¹ (84% S). The lowest vibration that adds 0.1 or more is at 50 cm⁻¹ (80% Gd and 14% S), and adds 0.46. The polar vibrations' mean frequency, weighted by what each adds and taken over inverse squares, is 122 cm⁻¹.", "The lowest optical vibration's kinetic energy is 80% Gd and 14% S, and the highest one's 62% Si and 38% S.", "For comparison, the crystal was relaxed again and calculated wholly in PBEsol. Its volume there is 4.1% smaller. Its gap on the k-mesh is then 1.26 eV. That gives a mean electronic permittivity of 8.59 and a static one of 16.4, with the lowest vibration at 53 cm⁻¹. That relaxation, and any run in PBEsol with phonons or Berry phases, count in this record's times, but not in its values.", "The remaining notes are on the crystal's structure and ground state.", "The magnetic order is undecided, since the lowest states are too close to rank with confidence.", "The gap depends on the order: in r²SCAN and on the same k-points, another state, with opposed spins and no net moment, has a gap that is 0.05 eV wider."]}, "run_times": {"this_property": ["r²SCAN finite-difference Γ-point phonons with their ground state (24 atoms, 45 k-points, spin-polarised): 55 min on 16 vCPUs (Intel Xeon).", "r²SCAN single point with Berry-phase polarisation, 73 runs (24 atoms, 45 k-points, spin-polarised): 21 s to 1.7 min each on 16 vCPUs, summing to 73 min.", "HSE06 single point (24 atoms, 12 k-points, spin-polarised): 83 s on 16 vCPUs (AMD EPYC).", "HSE06 DFPT permittivity and Born charges with their ground state (24 atoms, 12 k-points, further k-points of its own for the field's response, spin-polarised): 18 min on 32 vCPUs (Intel Xeon).", "PBEsol single point (24 atoms, 36 k-points, spin-polarised): 63 s on 4 vCPUs (AMD EPYC).", "PBEsol single point (24 atoms, 96 k-points, spin-polarised): 27 s on 16 vCPUs (AMD EPYC).", "PBEsol relaxation (24 atoms, 36 k-points, spin-polarised, 6 steps): 33 s on 16 vCPUs (AMD EPYC).", "PBEsol single point with band energies, 2 runs (24 atoms, 96 k-points, spin-polarised): 51 s (bands at 26 k-points) and 91 s (bands at 74 k-points) on 16 vCPUs (AMD EPYC).", "PBEsol DFPT Γ-point phonons, permittivity and Born charges with their ground state (24 atoms, 48 k-points, further k-points of its own for the field's response, spin-polarised): 9.5 min on 16 vCPUs (Intel Xeon).", "Together these used 47 vCPU-hours."]}}